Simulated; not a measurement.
{"formula": "Ni5Zn", "space_group": "Cmmm", "property": "plasma frequency and Fermi velocity", "method": {"name": "r²SCAN", "program": "The DFT code and BoltzTraP2 26.3.1", "known_error": "In our tests on 28 metals, its plasma frequencies missed the measured ones by 13% in the median and were mostly too high, most of all in the magnets Fe and FeSn, at 1.7 and 2.6 times the measured."}, "notes": ["BoltzTraP2 interpolated the bands from 516 irreducible k-points. The sums over the Fermi surface are at 300 K, without spin–orbit coupling. The plasma frequency is Drude's, unscreened. All electrons are taken to have one mean free path λ, which isn't calculated. Correlations that make electrons heavier are left out.", "These are the figures of the magnetic order that is given, and can change much with that order.", "The remaining notes are on the crystal's structure and ground state.", "r²SCAN can give a metal moments that are too large, or that the real one lacks, and can choose the wrong order."], "structure": {"cell": {"a": 3.515, "b": 10.533, "c": 3.514}, "sites": [["Ni", "2a", 0, 0, 0], ["Ni", "4i", 0, 0.3307, 0], ["Ni", "4j", 0, 0.1692, 0.5], ["Zn", "2c", 0.5, 0, 0.5]], "relaxed_in": "r²SCAN", "starting_structure": "a calculated one from the Alexandria database"}, "values": {"plasma_frequency_eV": 5.38, "rms_fermi_velocity_1e5_m_per_s": 3.56, "resistivity_times_mean_free_path_1e-16_ohm_m2": 8.14, "lowest_plasma_frequency_eV": 5.13, "highest_plasma_frequency_eV": 5.52, "resistivity_times_mean_free_path_along_best_axis_1e-16_ohm_m2": 7.37, "resistivity_times_mean_free_path_along_worst_axis_1e-16_ohm_m2": 9.3, "spin_polarisation_of_current_percent": 61}, "ground_state": {"method": "r²SCAN", "program": "dft", "energy_above_hull_meV_per_atom": 17, "magnetic_order": "ferromagnetic"}, "notes_on_the_results": {"notes": ["The plasma frequency is 5.52 eV along c, 5.48 along a and 5.13 along b, with a root mean square of 5.38.", "The resistivity times λ is 7.37 × 10⁻¹⁶ Ω m² along a, 7.97 along c and 9.30 along b, with a harmonic mean of 8.14.", "The mean plasma frequency is 4.82 eV for the majority spin and 2.38 eV for the minority spin, which add in squares. In these sums the two spins have 0.17 and 0.77 states per eV and atom, with root-mean-square velocities of 7.46 and 1.75 × 10⁵ m/s. With one relaxation time, the current's spin polarisation is 61%, in favour of the majority spin."]}, "run_times": {"this_property": ["r²SCAN single point with band energies, 3 runs (6 atoms, 1,344 k-points, spin-polarised): from 15 s (bands at 216 k-points) to 19 s (bands at 516 k-points) on 16 vCPUs (AMD EPYC), summing to 52 s.", "BoltzTraP2, band interpolation and Boltzmann transport, 2 runs (6 atoms): 25 s (14 bands, 216 irreducible k-points) and 26 s (15 bands, 516 irreducible k-points) on 4 vCPUs (AMD EPYC).", "Together these used 17 vCPU-minutes."]}}